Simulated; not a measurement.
{"formula": "Cu2InGaTe4", "space_group": "I-4", "property": "surface energy and band edges", "of": {"face": "(1 1 0)", "terminations": ["Te, with CuGa at 0.15 Å beneath it as cut", "CuInTe2, with Te at 2.00 Å beneath it as cut"]}, "method": {"name": "r²SCAN+rVV10 on a slab, with HSE06 for the band edges that are marked so", "program": "dft", "known_error": "In our tests on ten faces, ionisation energies were on average 0.4 eV off in HSE06 and 0.8 in r²SCAN, and up to 1.1 and 1.7 too low (MgO), and seven faces' affinities 0.3 and 0.4 eV off on average, and up to 0.9 and 1.2; the surface energy is untested."}, "notes": ["The cut breaks 3.8 Cu–Te (2.56 to 2.57 Å), 1.9 Ga–Te (2.65 Å) and 1.9 In–Te (2.80 Å) bonds per nm², for the two new faces together.", "The slab's two sides differ, so its energy and stress are their means, and any pair of numbers is in the order of the terminations.", "The slab is bare and stoichiometric. A learned potential (PET-OMat) chose its cut and starting positions, from which r²SCAN+rVV10 relaxed it, with its middle held. A reconstruction may have been missed.", "The remaining notes are on the crystal's structure and ground state.", "r²SCAN+rVV10 puts Cu's and Ag's filled d levels too high, so such a compound's gap is typically 0.6 to 1.1 eV too narrow, and can close.", "With spin–orbit coupling a gap in r²SCAN+rVV10 is usually too narrow, so it needn't be nearer the real one than the gap without."], "structure": {"cell": {"a": 6.096, "c": 12.202}, "sites": [["Cu", "2a", 0, 0, 0], ["Cu", "2c", 0, 0.5, 0.25], ["In", "2b", 0, 0, 0.5], ["Ga", "2d", 0, 0.5, 0.75], ["Te", "8g", 0.2273, 0.2377, 0.1299]], "relaxed_in": "r²SCAN+rVV10", "starting_structure": "a calculated one from the Materials Project", "slab": {"atoms": 40, "thickness_A": 21.6, "surface_cell": {"a": 7.47, "b": 7.47, "gamma": 109.5}}}, "values": {"mean_surface_energy_J_per_m2": 0.48, "ionisation_energy_eV": [4.81, 4.78], "electron_affinity_eV": [4.16, 4.13], "ionisation_energy_hse06_eV": [5.17, 5.15], "electron_affinity_hse06_eV": [3.95, 3.93], "mean_tensile_surface_stress_averaged_over_directions_N_per_m": 0.3, "outer_atoms_move_out_from_slab_middle_A": [{"Te": 0.06}, {"Te": {"least": -0.02, "greatest": 0.38}, "Cu": -0.62, "In": -0.64}]}, "ground_state": {"method": "r²SCAN+rVV10", "program": "dft", "energy_above_hull_meV_per_atom": 4, "magnetic_order": "none"}, "notes_on_the_results": {"notes": ["The values leave out spin–orbit coupling, which takes the crystal's gap from 0.64 to 0.45 eV, and can move both band edges."]}, "run_times": {"this_property": ["The learned potential PET-OMat, first guess at the structure, which DFT may not use (8 atoms): 8 s on 4 vCPUs (Intel Xeon).", "The learned potential PET-OMat, screening and relaxations of candidate slabs, 3 runs (at most 128 atoms): from 92 s (1 face) to 4.6 min (14 faces) on 16 vCPUs, summing to 7.8 min.", "r²SCAN+rVV10 single point, 21 runs: from 14 s (24 atoms, 9 k-points, cell with vacuum) to 5.4 min (64 atoms, 45 k-points, cell with vacuum) on 16 vCPUs, summing to 24 min.", "r²SCAN+rVV10 single point (8 atoms, 150 k-points): 38 s on 4 vCPUs (AMD EPYC).", "r²SCAN+rVV10 single point, 3 runs: from 12 s (8 atoms, 128 k-points) to 2.7 min (24 atoms, 16 k-points, cell with vacuum) on 4 vCPUs, summing to 3.7 min.", "r²SCAN+rVV10 relaxation in a fixed cell (24 atoms, 9 k-points, cell with vacuum, 5 steps): 94 s on 4 vCPUs (AMD EPYC 9R45).", "r²SCAN+rVV10 relaxation in a fixed cell, 7 runs (cell with vacuum): from 36 s (24 atoms, 12 k-points, 5 steps) to 6.3 min (64 atoms, 8 k-points, 17 steps) on 16 vCPUs (AMD EPYC), summing to 12 min.", "r²SCAN+rVV10 single point with band energies, 4 runs (cell with vacuum): from 61 s (32 atoms, 20 k-points, bands at 20 k-points) to 3.2 min (64 atoms, 15 k-points, bands at 17 k-points) on 16 vCPUs (AMD EPYC), summing to 7.4 min.", "r²SCAN+rVV10 single point with band energies (8 atoms, 75 k-points, bands at 1 k-point): 11 s on 4 vCPUs (AMD EPYC).", "HSE06 single point with band energies (8 atoms, 75 k-points, bands at 3 k-points): 53 s on 16 vCPUs (AMD EPYC).", "HSE06 single point, 4 runs (cell with vacuum): from 61 s (24 atoms, 9 k-points) to 5.5 min (48 atoms, 6 k-points) on 16 vCPUs (AMD EPYC), summing to 9.1 min.", "Together these used 17 vCPU-hours.", "These runs were for 5 cuts of its faces together."]}}